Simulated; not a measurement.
{"formula": "Na3Rh3TiS8", "space_group": "R-3m", "property": "electric field gradients and quadrupole couplings", "method": {"name": "r²SCAN", "program": "dft", "known_error": "In our tests on 74 crystals, 83 quadrupole couplings of various elements lay typically 10% from the measured ones, and within 25% four times in five, though small ones can be far off."}, "notes": ["The gradients are for atoms at rest. Vzz is the tensor's principal value of largest size. A coupling is the size of eQVzz/h, for the isotope's tabulated quadrupole moment Q (Stone, IAEA, INDC(NDS)-0833, 2021). A site's number counts its element's sites in the structure's order."], "values": {"sites": {"Na": {"Vzz_1e21_V_per_m2": 0.38, "asymmetry": 0.62, "Vzz_axis": "at 74° to its shortest bond (to S)", "isotope": "23Na", "quadrupole_coupling_size_MHz": 0.943, "highest_NQR_line_MHz": 0.501}, "Rh": {"Vzz_1e21_V_per_m2": -3.54, "asymmetry": 0.02}, "Ti": {"Vzz_1e21_V_per_m2": 0.83, "asymmetry": 0.0, "isotope": "49Ti", "quadrupole_coupling_size_MHz": 4.93, "highest_NQR_line_MHz": 1.06}, "S1": {"Vzz_1e21_V_per_m2": -2.87, "asymmetry": 0.0, "isotope": "33S", "quadrupole_coupling_size_MHz": 4.81, "highest_NQR_line_MHz": 2.41}, "S2": {"Vzz_1e21_V_per_m2": -8.64, "asymmetry": 0.26, "isotope": "33S", "quadrupole_coupling_size_MHz": 14.5, "highest_NQR_line_MHz": 7.33}}}, "structure": {"cell": {"a": 7.063, "c": 19.602}, "sites": [["Na", "9d", 0.5, 0, 0.5], ["Rh", "9e", 0.5, 0, 0], ["Ti", "3a", 0, 0, 0], ["S", "6c", 0, 0, 0.2709], ["S", "18h", 0.1636, 0.8364, 0.5999]], "relaxed_in": "r²SCAN", "starting_structure": "a calculated one from the Alexandria database"}, "ground_state": {"method": "r²SCAN", "program": "dft", "energy_above_hull_meV_per_atom": 35, "magnetic_order": "none"}, "notes_on_the_results": {"notes": ["The remaining notes are on the crystal's structure and ground state.", "At its size, the gap in r²SCAN is typically 20 to 40% too narrow, by our tests, and can be under half the real one."]}, "run_times": {"this_property": ["r²SCAN single point with electric field gradients (15 atoms, 162 k-points): 32 s on 4 vCPUs (Intel Xeon)."]}}